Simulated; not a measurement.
{"formula": "MgCd3Te4", "space_group": "Amm2", "property": "shifts of the vibrations at Γ with pressure", "method": {"name": "harmonic modes at Γ, from force constants by displacements in r²SCAN+rVV10, in cells with 2% less and more volume, with the shape and atoms relaxed", "program": "The DFT code, with our own scripts for the modes and their slopes", "known_error": "In our tests on 14 insulators without moments, half of 62 measured slopes, all under 10 cm⁻¹ per GPa, were met within 0.4, and nine in ten within 1.1."}, "notes": ["A Grüneisen parameter is −d ln ν/d ln V, and a slope is that times the frequency over the bulk modulus, both at zero pressure and 0 K.", "Under 50 cm⁻¹ neither a Grüneisen parameter nor a slope counts as a value, since a small error in the forces can change them much.", "In our tests, two codes' Grüneisen parameters differed by up to 0.15 for lines above 170 cm⁻¹, and mostly by up to 0.4 for those from 90 to 150, and none under 90 was compared. For a line near 90 cm⁻¹ that pressure softens fast, they were −5.9 and −4.4.", "Polar modes are taken at their transverse frequencies.", "The values leave out spin–orbit coupling.", "The remaining notes are on the crystal's structure and ground state.", "The gap in r²SCAN+rVV10 is typically 20 to 30% too narrow, by our tests.", "With spin–orbit coupling a gap in r²SCAN+rVV10 is usually too narrow, so it needn't be nearer the real one than the gap without."], "values": {"highest_mode_slope_cm-1_per_GPa": 9.1, "highest_mode_gruneisen_parameter": 1.49, "least_gruneisen_parameter_of_modes_from_50_cm-1": 0.5, "modes": [{"frequency_cm-1": 27, "symmetry": "B2", "allowed_in": "Raman and infrared", "gruneisen_parameter": null, "slope_cm-1_per_GPa": null, "kinetic_energy_and_motion": "Cd 50%, Te 49%"}, {"frequency_cm-1": 27, "symmetry": "A2", "allowed_in": "Raman", "gruneisen_parameter": null, "slope_cm-1_per_GPa": null, "kinetic_energy_and_motion": "Cd 53%, Te 47%"}, {"frequency_cm-1": 29, "symmetry": "B1", "allowed_in": "Raman and infrared", "gruneisen_parameter": null, "slope_cm-1_per_GPa": null, "kinetic_energy_and_motion": "Te 50%, Cd 48%"}, {"frequency_cm-1": 30, "symmetry": "A1", "allowed_in": "Raman and infrared", "gruneisen_parameter": null, "slope_cm-1_per_GPa": null, "kinetic_energy_and_motion": "Te 56%, Cd 39%"}, {"frequency_cm-1": 38, "symmetry": "B2", "allowed_in": "Raman and infrared", "gruneisen_parameter": null, "slope_cm-1_per_GPa": null, "kinetic_energy_and_motion": "Te 51%, Cd 44%"}, {"frequency_cm-1": 41, "symmetry": "B1", "allowed_in": "Raman and infrared", "gruneisen_parameter": null, "slope_cm-1_per_GPa": null, "kinetic_energy_and_motion": "Te 67%, Cd 21%"}, {"frequency_cm-1": 109, "symmetry": "A1", "allowed_in": "Raman and infrared", "gruneisen_parameter": 0.5, "slope_cm-1_per_GPa": 1.4, "kinetic_energy_and_motion": "Cd 53%, Te 46%"}, {"frequency_cm-1": 115, "symmetry": "B2", "allowed_in": "Raman and infrared", "gruneisen_parameter": 0.7, "slope_cm-1_per_GPa": 2.0, "kinetic_energy_and_motion": "Te 68%, Cd 30%"}, {"frequency_cm-1": 128, "symmetry": "A1", "allowed_in": "Raman and infrared", "gruneisen_parameter": 1.4, "slope_cm-1_per_GPa": 4.2, "kinetic_energy_and_motion": "Te 99%"}, {"frequency_cm-1": 135, "symmetry": "A1", "allowed_in": "Raman and infrared", "gruneisen_parameter": 1.4, "slope_cm-1_per_GPa": 4.5, "kinetic_energy_and_motion": "Cd 76%, Te 24%; stretches Cd–Te"}, {"frequency_cm-1": 141, "symmetry": "B1", "allowed_in": "Raman and infrared", "gruneisen_parameter": 1.8, "slope_cm-1_per_GPa": 6.0, "kinetic_energy_and_motion": "Cd 50%, Te 50%; stretches Cd–Te"}, {"frequency_cm-1": 141, "symmetry": "B2", "allowed_in": "Raman and infrared", "gruneisen_parameter": 1.8, "slope_cm-1_per_GPa": 6.0, "kinetic_energy_and_motion": "Cd 50%, Te 50%; stretches Cd–Te"}, {"frequency_cm-1": 142, "symmetry": "A1", "allowed_in": "Raman and infrared", "gruneisen_parameter": 1.8, "slope_cm-1_per_GPa": 6.0, "kinetic_energy_and_motion": "Cd 50%, Te 50%; stretches Cd–Te"}, {"frequency_cm-1": 143, "symmetry": "A2", "allowed_in": "Raman", "gruneisen_parameter": 1.9, "slope_cm-1_per_GPa": 6.5, "kinetic_energy_and_motion": "Te 53%, Cd 47%; stretches Cd–Te"}, {"frequency_cm-1": 144, "symmetry": "B2", "allowed_in": "Raman and infrared", "gruneisen_parameter": 1.9, "slope_cm-1_per_GPa": 6.6, "kinetic_energy_and_motion": "Te 54%, Cd 46%; stretches Cd–Te"}, {"frequency_cm-1": 145, "symmetry": "A1", "allowed_in": "Raman and infrared", "gruneisen_parameter": 1.8, "slope_cm-1_per_GPa": 6.1, "kinetic_energy_and_motion": "Te 59%, Cd 41%; stretches Cd–Te"}, {"frequency_cm-1": 147, "symmetry": "B1", "allowed_in": "Raman and infrared", "gruneisen_parameter": 1.9, "slope_cm-1_per_GPa": 6.9, "kinetic_energy_and_motion": "Te 58%, Cd 42%; stretches Cd–Te"}, {"frequency_cm-1": 149, "symmetry": "B2", "allowed_in": "Raman and infrared", "gruneisen_parameter": 1.9, "slope_cm-1_per_GPa": 6.7, "kinetic_energy_and_motion": "Te 60%, Cd 40%; stretches Cd–Te"}, {"frequency_cm-1": 244, "symmetry": "B1", "allowed_in": "Raman and infrared", "gruneisen_parameter": 1.87, "slope_cm-1_per_GPa": 11.0, "kinetic_energy_and_motion": "Mg 84%, Te 16%; stretches Mg–Te"}, {"frequency_cm-1": 250, "symmetry": "B2", "allowed_in": "Raman and infrared", "gruneisen_parameter": 1.64, "slope_cm-1_per_GPa": 9.8, "kinetic_energy_and_motion": "Mg 89%; stretches Mg–Te"}, {"frequency_cm-1": 255, "symmetry": "A1", "allowed_in": "Raman and infrared", "gruneisen_parameter": 1.49, "slope_cm-1_per_GPa": 9.1, "kinetic_energy_and_motion": "Mg 92%; stretches Mg–Te"}], "bulk_modulus_GPa": 42, "percent_change_of_axes_for_1_percent_of_volume": {"a": 0.33, "b": 0.34, "c": 0.33}}, "structure": {"cell": {"a": 4.596, "b": 9.184, "c": 12.992}, "sites": [["Mg", "2a", 0, 0, 0], ["Cd", "2a", 0, 0, 0.498], ["Cd", "4e", 0.5, 0.2488, 0.249], ["Te", "2b", 0.5, 0, 0.1212], ["Te", "2b", 0.5, 0, 0.6239], ["Te", "4d", 0, 0.247, 0.8752]], "relaxed_in": "r²SCAN+rVV10", "starting_structure": "a calculated one, made by putting other elements into a structure from the Materials Project or the Crystallography Open Database and relaxing it with the learned potential PET-OMat"}, "ground_state": {"method": "r²SCAN+rVV10", "program": "dft", "energy_above_hull_meV_per_atom": 2, "magnetic_order": "none"}, "notes_on_the_results": {"notes": ["A separate calculation of its harmonic spectrum, by frozen waves, found no imaginary mode at its own wavevectors."]}, "run_times": {"this_property": ["r²SCAN+rVV10 relaxation in a fixed cell, 6 runs (8 atoms, 128 k-points): from 13 s (3 steps) to 22 s (4 steps) on 16 vCPUs (AMD EPYC), summing to 1.8 min.", "r²SCAN+rVV10 finite-difference Γ-point phonons with their ground state, 3 runs (8 atoms, 54 k-points): 62 to 71 s each on 16 vCPUs (AMD EPYC), summing to 3.4 min.", "Together these used 82 vCPU-minutes."]}}